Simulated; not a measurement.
{"formula": "Cu2AlBS4", "space_group": "I-4", "property": "point defect", "of": {"defect": "Gd on Cu's site", "site": ["Cu", "2c", 0, 0.5, 0.25]}, "method": {"name": "HSE06 supercell at one k-point, with the atoms held where r²SCAN left them after a search in PBEsol, and corrected for its size, with the 4f electrons of Gd held in the core, as many as Gd³⁺ has", "program": "VASP 6.6.1, with our DFT code for the band gap and the permittivities, and pydefect 0.10.1 for the correction", "known_error": "This sort of defect wasn't checked systematically, but donors' levels deeper than 0.1 eV were 0.3 eV from measured ones on average, and anion vacancies' 0.5 eV; any level at which the 4f shell of Gd gains or loses an electron is missing, and so is any charge that needs one."}, "notes": ["Only the nearest neighbours are listed, so longer bonds may be left out.", "The remaining notes are on the crystal's structure and ground state.", "r²SCAN puts Cu's and Ag's filled d levels too high, so such a compound's gap is typically 0.6 to 1.1 eV too narrow, and can close."], "caution": "Some of these results are doubtful; see the notes after them.", "values": {"host_band_gap_eV": 3.0, "stable_charges": [2, 1, 0, -1, -2], "transition_levels": [{"charges": "+2/+1", "above_valence_band_eV": 1.54, "below_conduction_band_eV": 1.46}, {"charges": "+1/0", "above_valence_band_eV": 2.27, "below_conduction_band_eV": 0.74}, {"charges": "0/-1", "above_valence_band_eV": 2.76, "below_conduction_band_eV": 0.25}, {"charges": "-1/-2", "above_valence_band_eV": 2.81, "below_conduction_band_eV": 0.19}]}, "structure": {"cell": {"a": 5.122, "c": 9.85}, "sites": [["Cu", "2a", 0, 0, 0], ["Cu", "2c", 0, 0.5, 0.25], ["Al", "2b", 0, 0, 0.5], ["B", "2d", 0, 0.5, 0.75], ["S", "8g", 0.2192, 0.2794, 0.6362]], "relaxed_in": "r²SCAN", "starting_structure": "a calculated one, made by putting other elements into a structure from the Materials Project or the Crystallography Open Database and relaxing it with the learned potential PET-OMat"}, "ground_state": {"method": "r²SCAN", "program": "our DFT code", "energy_above_hull_meV_per_atom": 12, "magnetic_order": "none"}, "notes_on_the_results": {"notes": ["Charges from +2 to −4 were calculated, in a supercell of 48 atoms whose images lie 9.5 Å apart. There, at one mean-value k-point, away from Γ, VASP relaxed 26 defect structures with PBEsol, and then, with r²SCAN, the best at each charge that the defect held. A relaxation stops, often at its first step in the second functional, once it is predicted to gain under 4 meV more in the first or 8 meV in the second, and that gain is counted. One that runs out of steps may have up to 50 meV left. The size correction (after Kumagai and Oba) uses a static permittivity of 8.5. Of two sites it is on the one that is lowest at a charge of +2, by 0.70 eV in PBEsol. Its other charges were started only there, and on another site its levels may differ.", "VASP then ran HSE06 on five of the defect's structures and on the perfect cell, with the atoms held. Those are the states that were stable in r²SCAN or might become so, and the hybrid hasn't tested any other charge. The valence-band top is the perfect cell's highest level, moved by r²SCAN's step from its k-point to the true top, and the gap of 3.0 eV is HSE06's by our DFT code.", "As the Fermi level rises through the gap, the defect's charge goes from +2 to +1, then 0, then −1, then −2. (+2/+1) lies 1.54 eV above the valence-band top and 1.46 eV below the conduction-band bottom. (+1/0) lies 2.27 eV above the valence-band top and 0.74 eV below the conduction-band bottom. (0/−1) lies 2.76 eV above the valence-band top and 0.25 eV below the conduction-band bottom. (−1/−2) lies 2.81 eV above the valence-band top and 0.19 eV below the conduction-band bottom.", "Counting from the valence-band top, the study from r²SCAN's energies, in the same gap, has (+2/+1) at 1.68 eV; (+1/0) at 2.23 eV; (0/−1) at 2.81 eV; (−1/−2) at 2.84 eV.", "At a charge of +2, it has 4 S at 2.62 Å, where Cu had 4 S at 2.32 Å. At a charge of +1, with one unpaired electron and 70% of the atoms' spin on one Gd, it has 4 S at 2.61 Å, where Cu had 4 S at 2.32 Å. At a charge of 0, it has 4 S at 2.57 to 2.66 Å and 1 Cu at 2.78 Å, where Cu had 4 S at 2.32 Å, and one Cu atom has moved 1.0 Å towards the defect's site. At a charge of −1, with one unpaired electron and 40% of the atoms' spin on one Gd, it has 4 S at 2.61 to 2.64 Å and 1 Cu at 2.83 Å, where Cu had 4 S at 2.32 Å, and one Cu atom has moved 1.0 Å towards the defect's site. At a charge of −2, it has 4 S at 2.63 Å and 2 Cu at 2.85 to 2.89 Å, where Cu had 4 S at 2.32 Å, and 2 Cu atoms have moved 0.9 to 1.0 Å towards the defect's site.", "The 4f electrons of Gd are held in the core, so any band edge, level or trapping that they would bring is left out. That near the conduction-band bottom, and at so high a charge, (−1/−2) may not lie in the gap at all, given the error of the correction for the cell's size.", "The charge −1 is stable by only 0.03 eV, which is within this method's error, so it may not be stable at all. HSE06 often makes so wide a gap too narrow, by a few tenths of an eV or, in the widest, by over 2 eV, so levels may lie further from one edge or both than is given, and one just inside the true gap may be missed."]}, "run_times": {"this_property": ["Our DFT code, r²SCAN single point (8 atoms, 75 k-points): 6 s on 4 vCPUs (AMD EPYC).", "Our DFT code, HSE06 single point with band energies (8 atoms, 75 k-points, bands at 4 k-points): 32 s on 16 vCPUs (AMD EPYC).", "Our DFT code, r²SCAN single point with band energies (8 atoms, 128 k-points, bands at 4 k-points): 6 s on 4 vCPUs (AMD EPYC).", "Our DFT code, r²SCAN DFPT Γ-point phonons, permittivity and Born charges with their ground state (8 atoms, 128 k-points, further k-points of its own for the field's response): 17 s on 16 vCPUs (AMD EPYC).", "pydefect, finite-size charge corrections, 31 runs: 1 to 3 s each on 4 vCPUs (AMD EPYC), summing to 63 s.", "Its runs, timed or not, include those on the perfect crystal, and the semilocal search for the defect's structures."]}}